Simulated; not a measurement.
{"formula": "Na3SbO3", "space_group": "I-43m", "property": "electronic permittivity and Born charges", "method": {"name": "HSE06 perturbation theory, with the ions held, on the structure from r²SCAN", "program": "dft", "known_error": "In our tests of HSE06 on 19 crystals without moments, the electronic permittivity was typically 2% from the measured one, and at worst 35% too low."}, "notes": ["The indices and the reflectance, at normal incidence, hold well below the gap and above the vibrations, and the polarisability is by Clausius and Mossotti's relation.", "Tensors have x along a and y in the plane of a and b, and a Born tensor is that of the atom at its site's listed position, with a row for each direction of the field.", "The structure's stability wasn't tested in HSE06.", "The values leave out spin–orbit coupling.", "The remaining notes are on the crystal's structure and ground state.", "The gap in r²SCAN is typically 20 to 30% too narrow, by our tests."], "values": {"electronic_permittivity": 3.1, "refractive_index": 1.76, "principal_refractive_indices": [1.759, 1.759, 1.759], "birefringence": 0.0, "reflectance_below_the_gap": 0.076, "electronic_polarisability_Å3_per_formula_unit": 10.4, "electronic_permittivity_tensor": [[3.1, 0, 0], [0, 3.1, 0], [0, 0, 3.1]], "born_charges_e": [{"site": "Na", "mean": 1.09, "tensor": [[1.05, 0.14, 0.06], [0.14, 1.05, 0.06], [0.14, 0.14, 1.18]]}, {"site": "Sb", "mean": 2.06, "tensor": [[2.06, 0.11, 0.11], [0.11, 2.06, 0.11], [0.11, 0.11, 2.06]]}, {"site": "O", "mean": -1.78, "tensor": [[-1.27, -0.08, -0.06], [-0.08, -1.27, -0.06], [0.1, 0.1, -2.8]]}]}, "structure": {"cell": {"a": 9.465}, "sites": [["Na", "24g", 0.1216, 0.1216, 0.3972], ["Sb", "8c", 0.3547, 0.3547, 0.3547], ["O", "24g", 0.1304, 0.1304, 0.6486]], "relaxed_in": "r²SCAN", "starting_structure": "a calculated one from the Materials Project"}, "ground_state": {"method": "r²SCAN", "program": "dft", "energy_above_hull_meV_per_atom": 0, "magnetic_order": "none"}, "run_times": {"this_property": ["HSE06 single point (28 atoms, 2×2×2 k-mesh): 13 s on 16 vCPUs (AMD EPYC).", "HSE06 DFPT permittivity and Born charges with their ground state (28 atoms, 2×2×2 k-mesh, further k-points of its own for the field's response): 57 s on 16 vCPUs (AMD EPYC).", "Together these used 19 vCPU-minutes."]}}